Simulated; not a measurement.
{"formula": "Hf2RhIrAs2", "space_group": "Pm", "property": "point defect", "of": {"defect": "Se on As's site", "site": ["As", "1b", 0.1244, 0.5, 0.8752]}, "method": {"name": "r²SCAN supercell at one k-point, searched from several starting structures in PBEsol, corrected for its size, and set against HSE06's band edges", "program": "VASP 6.6.1, with our DFT code for the band edges and the permittivity, and pydefect 0.10.1 for the correction"}, "notes": ["Only the nearest neighbours are listed, so longer bonds may be left out.", "The remaining notes are on the crystal's structure and ground state.", "The ground state's band edges weren't searched for again with spin–orbit coupling, so its gap with that may be too wide. The ground state's two gaps alone don't show whether spin–orbit coupling has inverted the bands."], "caution": "The crystal's structure or ground state is in some doubt; see the notes after the results.", "structure": {"cell": {"a": 7.436, "b": 4.293, "c": 14.236, "beta": 100.03}, "sites": [["Hf", "1a", 0, 0, 0], ["Hf", "1a", 0.2478, 0, 0.7499], ["Hf", "1a", 0.4981, 0, 0.5008], ["Hf", "1a", 0.7495, 0, 0.2484], ["Hf", "1b", 0.0023, 0.5, 0.5011], ["Hf", "1b", 0.2491, 0.5, 0.2484], ["Hf", "1b", 0.5, 0.5, 0.0011], ["Hf", "1b", 0.7522, 0.5, 0.7512], ["Rh", "1a", 0.1869, 0, 0.5631], ["Rh", "1a", 0.6876, 0, 0.0611], ["Rh", "1a", 0.9374, 0, 0.8135], ["Rh", "1b", 0.1862, 0.5, 0.0614], ["Ir", "1a", 0.4377, 0, 0.3128], ["Ir", "1b", 0.438, 0.5, 0.8132], ["Ir", "1b", 0.6882, 0.5, 0.5628], ["Ir", "1b", 0.9372, 0.5, 0.3131], ["As", "1a", 0.125, 0, 0.3754], ["As", "1a", 0.3744, 0, 0.124], ["As", "1a", 0.6254, 0, 0.8753], ["As", "1a", 0.8756, 0, 0.6258], ["As", "1b", 0.1244, 0.5, 0.8752], ["As", "1b", 0.3746, 0.5, 0.6255], ["As", "1b", 0.6249, 0.5, 0.3752], ["As", "1b", 0.8745, 0.5, 0.1241]], "relaxed_in": "r²SCAN", "starting_structure": "a calculated one from the Open Quantum Materials Database"}, "values": {"host_band_gap_eV": 0.56, "stable_charges": [1, 0], "transition_levels": [{"charges": "+1/0", "above_valence_band_eV": 0.56, "below_conduction_band_eV": 0.0, "kind": "shallow donor"}], "formation_energy_with_fermi_level_at_valence_band_top_eV": {"+1": 0.81, "0": 1.37}, "formation_energy_with_fermi_level_in_mid_gap_eV": 1.1, "growth_for_these_energies": {"favours_the_defect": "most", "chemical_potentials_from_elements_at_0_K_eV": {"Se": -1.57, "As": -0.86}, "in_equilibrium_with": ["solid HfIrAs (structure by analogy)", "solid HfIr₂ from OQMD", "solid HfSe₂ from the Materials Project"]}}, "ground_state": {"method": "r²SCAN", "program": "our DFT code", "energy_above_hull_meV_per_atom": 0, "magnetic_order": "none"}, "notes_on_the_results": {"notes": ["Charges from +1 to −1 were calculated, in a supercell of 96 atoms whose images lie 11.4 Å apart. There, at one mean-value k-point, away from Γ, VASP relaxed ten defect structures with PBEsol, and then, with r²SCAN, the best at each charge that the defect held. A relaxation stops, often at its first step in the second functional, once it is predicted to gain under 4 meV more in the first or 8 meV in the second, and that gain is counted. One that runs out of steps may have up to 50 meV left. The size correction (after Kumagai and Oba) uses a static permittivity of 20, from our DFT code's perturbation theory with r²SCAN. That functional gives this crystal a direct gap of only 0.24 eV, so the permittivity is a rough one, from a coarse k-mesh that avoids the points of high symmetry. Of three sites it is on the one that is lowest at a charge of +1, by 0.05 and 0.19 eV in PBEsol. Its other charges were started only there, and on another site its levels may differ. Of the eight sites that As has, only three were calculated.", "Aligned by the mean electrostatic potential, HSE06's valence-band top lies 0.16 eV below r²SCAN's, and its conduction-band bottom 0.18 eV above r²SCAN's, whose gap is 0.22 eV with the supercell's settings. These values leave out spin–orbit coupling, which narrows the ground state's gap by 0.08 eV. Unless it is said below, a deep level stays put while those edges move, so its depth changes by that edge's shift.", "The level (+1/0) is shallow: no deeper state of its electron was found by a search that began in PBEsol, and a hydrogen-like model with a calculated band mass of 0.12 free-electron masses binds it by under 0.01 eV.", "At a charge of +1, it has 3 Rh at 2.62 Å, 1 Ir at 2.66 Å and 6 Hf at 3.03 to 3.08 Å, where As had 3 Rh at 2.62 Å, 1 Ir at 2.63 Å and 6 Hf at 3.01 to 3.04 Å.", "This method can miss carriers that trap themselves on low-spin Co in its oxides, so it may miss one on Ir and Rh here, and a shallow level may in truth be deep. At a charge of −1 the extra electrons spread widely from each of the search's usual starting structures that settled in PBEsol, whose conduction band lies too low. So three distorted starting structures were relaxed again at a k-point where that band lies 0.67 eV higher. None gave a settled structure with those electrons localised in the gap. A DX centre isn't ruled out.", "The remaining notes are on the crystal's structure and ground state.", "In r²SCAN, a gap as narrow as this crystal's is often half the real one, or less."], "on_the_method": {"known_error": "Twenty donors' levels were 0.15 eV from measured ones on average, but the seven deeper than 0.1 eV were 0.4 off and the worst 1.4; formation energies were 0.5 eV off for Schottky and Frenkel pairs, nearly all in halides, and a like calculation of neutral oxygen vacancies was 0.8 eV off."}}, "run_times": {"this_property": ["Our DFT code, r²SCAN single point (24 atoms, 24 k-points): 35 s on 4 vCPUs (AMD EPYC).", "Our DFT code, HSE06 single point with band energies, 2 runs (24 atoms, 40 k-points): 13 min (bands at 5 k-points) and 13 min (bands at 2 k-points) on 32 vCPUs (AMD EPYC).", "Our DFT code, r²SCAN single point with band energies (24 atoms, 40 k-points, bands at 4 k-points): 55 s on 4 vCPUs (AMD EPYC).", "Our DFT code, r²SCAN DFPT permittivity and Born charges with their ground state (24 atoms, 18 k-points): 15 min on 16 vCPUs (AMD EPYC).", "Our DFT code, r²SCAN DFPT Γ-point phonons with their ground state (24 atoms, 18 k-points): 3.0 h on 16 vCPUs (AMD EPYC).", "pydefect, finite-size charge corrections, 9 runs: 3 to 4 s each on 4 vCPUs (AMD EPYC), summing to 28 s.", "Its runs, timed or not, include those on the perfect crystal, and any on an element, but not those behind its hull of competing phases."]}}